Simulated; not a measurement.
{"formula": "Ti3PtGa2", "space_group": "P4/mmm", "property": "surface energy and work function", "of": {"face": "(1 0 0)", "termination": "half a plane of PtGa2, with 3 Ti at 1.41 Å beneath it as cut"}, "method": {"name": "r²SCAN on a slab", "program": "dft", "known_error": "In our r²SCAN tests on four faces of Fe and Ni, work functions were 0.25 to 1.0 eV too low, and Fe's mean surface energy matched measurement; other magnets' are untested."}, "notes": ["The slab was started in the crystal's magnetic order, and no other was tried at the face.", "The surface stress is rough: in our test on one face of a metal, it went from 0.8 to 1.9 N/m with the mesh and the thickness.", "The moments are sizes, for each element's outermost atoms, however deep those lie. Each is within a sphere whose radius is about 0.4 of its atom's shortest bond, so a change in that bond at the face changes the value by that alone.", "The cut leaves half of one plane on each side, and a face that ends in a whole plane can have very different values.", "The slab is bare and stoichiometric. A learned potential (PET-OMat) chose its cut and starting positions, from which r²SCAN relaxed it. A reconstruction may have been missed, and no other thickness was tried.", "The values leave out spin–orbit coupling.", "The remaining notes are on the crystal's structure and ground state.", "r²SCAN can give a metal moments that are too large, or that the real one lacks, and can choose the wrong order."], "values": {"surface_energy_J_per_m2": 1.98, "work_function_eV": 4.41, "tensile_surface_stress_averaged_over_directions_N_per_m": 2.1, "outer_atoms_move_out_from_slab_middle_A": {"Ga": -0.09, "Pt": 0.2}, "moment_within_spheres_of_topmost_atoms_μB": {"Ti": {"least": 0.64, "greatest": 0.95}}, "their_moment_within_spheres_in_the_crystal_μB": {"Ti": {"least": 0.11, "greatest": 0.71}}}, "structure": {"cell": {"a": 2.81, "c": 11.774}, "sites": [["Ti", "1a", 0, 0, 0], ["Ti", "2g", 0, 0, 0.336], ["Pt", "1d", 0.5, 0.5, 0.5], ["Ga", "2h", 0.5, 0.5, 0.1673]], "relaxed_in": "r²SCAN", "starting_structure": "a calculated one from the Alexandria database", "slab": {"atoms": 48, "thickness_A": 11.2, "surface_cell": {"a": 2.81, "b": 23.55, "gamma": 90.0}}}, "ground_state": {"method": "r²SCAN", "program": "dft", "energy_above_hull_meV_per_atom": 19, "magnetic_order": "antiferromagnetic"}, "notes_on_the_results": {"notes": ["The cut breaks 24.2 Ti–Ga (2.80 to 2.81 Å), 12.1 Ti–Pt (2.77 Å), 9.1 Ti–Ti (2.81 Å), 6.0 Ga–Ga (2.81 Å) and 3.0 Pt–Pt (2.81 Å) bonds per nm², for the two new faces together.", "Another cut of this face gives 2.13 J/m², as the mean of its two sides."]}, "run_times": {"this_property": ["The learned potential PET-OMat, first guess at the structure, which DFT may not use (12 atoms): 9 s on 4 vCPUs (Intel Xeon).", "The learned potential PET-OMat, screening and relaxations of candidate slabs, 3 runs (at most 96 atoms): from 40 s (1 face) to 3.2 min (12 faces) on 16 vCPUs, summing to 4.8 min.", "r²SCAN relaxation in a fixed cell, 6 runs (spin-polarised, cell with vacuum): from 37 s (12 atoms, 169 k-points, 4 steps) to 12 min (60 atoms, 26 k-points, 6 steps) on 16 vCPUs, summing to 33 min.", "r²SCAN single point, 9 runs (spin-polarised): from 16 s (12 atoms, 1,200 k-points) to 12 min (48 atoms, 60 k-points, cell with vacuum) on 16 vCPUs, summing to 42 min.", "Together these used 21 vCPU-hours.", "These runs were for 6 cuts of its faces together."]}}